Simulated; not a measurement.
{"property": "charge levels of a point defect", "host": "wurtzite ZnO", "formula": "ZnO", "space_group": "P6_3mc", "defect": "Al on a site of Zn", "symbol": "Al_Zn", "method": "The defects' values and the gaps are calculated by DFT, and not measured. The main ones are the hybrid HSE06's, with PBE0's and r²SCAN's beside them where those were obtained. The program is the DFT code, a plane-wave PAW code, at 420 eV, with one mean-value k-point in each supercell. In every functional the cell is held at r²SCAN's lattice, and the host's sites and the distances between them are r²SCAN's. At each charge r²SCAN relaxed many starts in the small cell (sites, bonds made or broken, spins and random moves), and the best of those in the main cell. HSE06 then relaxed the best few at the charges that might be stable, with further starts where a carrier might settle on one atom. PBE0, whose gap is wider, relaxed HSE06's lowest states again. Charged cells have Kumagai and Oba's correction (Phys. Rev. B 89, 195205), by our own code, with the static permittivity. Band edges are the perfect crystal's in the same functional, a hybrid's from a coarse mesh plus r²SCAN's change to a fine one, and they aren't shifted to the measured gap. As a check of the size, r²SCAN's lowest structures were relaxed again in the large cell. There is no spin–orbit coupling, dispersion term or vibrational energy. Each run's spin is collinear and fixed. Open shells with no net spin were tried only on dangling bonds in a covalent crystal, or where some moments had turned over by themselves. Holes on separate anions were mostly tried only with parallel spins, so their net spin is undecided.", "known_error": "Against 60 measured levels of pairs, most of them in Si and none a deep one in an oxide, this method's HSE06 missed by 0.09 eV on average and by at most 0.42, so close levels or spins may be in the wrong order, and 14 of the 60 came out metastable or at or beyond a band's edge. Against 18 measured binding energies HSE06 missed by 0.21 eV on average and by at most 0.74, nearly always binding too strongly. Other functionals' values weren't checked against measurements. Levels in wide-gap oxides and nitrides are probably less sure, since they move with the share of exact exchange. The large cell moved about 95% of r²SCAN's levels and bindings by 0.09 eV or less, though it tends to move a layered host's further. Searching 61 defects again, with three times the random moves, found a lower state in HSE06 for 5 of them, by 0.2 to 0.5 eV, and at 7 of 183 stable charges.", "definitions": "Each charge has the lowest sites, shape and spin that were found for it, so a level may join states on unlike sites. Levels are thermodynamic. Stable charges, structures and unlabelled values are HSE06's. A level at or just beyond an edge is of a localised state, and may lie inside the real gap, above all where HSE06's is too narrow. Another functional's values are for the same charges, from its own valence band, and may lie outside its own gap. They're left out where no such state was obtained in it, or its lowest isn't counted. A state isn't counted if a carrier has over 30% of its weight spread on the far half of the atoms, so shallow, hydrogen-like levels are missing, and such a donor or acceptor shows as charged across the gap. Nor is one in which the host breaks down at an extreme charge, by joining its anions with more holes than the parts bring or by further atoms leaving their sites, though most that have a milder charge's shape do count, as do most pairs with v_O at +2. Such states weren't searched in full. A state's energy is its cell's less the perfect cell's, with its electrons exchanged at the valence band's top and no reservoir for its atoms. Its nearest atoms are in Å from its middle. An atom's moment is the spin in its share of the cell, which can be a neighbour's dangling bond's. A small v is a vacancy.", "notes_with_values_in_HSE06_unless_they_name_another_method": [], "band_gap_eV": {"HSE06": 2.53, "PBE0": 3.21, "r2SCAN": 1.24}, "stable_charges_in_HSE06": [1], "charge_transition_levels": [], "states": [{"method": "HSE06", "charge": 1, "stable_for_fermi_levels_eV": [0.0, 2.53], "net_spin_μB": 0, "structure": "One Al lies on a 4-fold site of Zn, with 4 O at 1.79 Å.", "energy_eV": {"HSE06": 2775.237}, "of_which_Kumagai_Oba_correction_eV": 0.159, "nearest_atoms": ["Al 0.00 0.00 0.00", "O 0.00 1.69 -0.57", "O -1.47 -0.85 -0.57", "O 1.47 -0.85 -0.57", "O 0.00 0.00 1.79"]}], "search": {"charges_tried": [-1, 0, 1], "r2SCAN_relaxations_in_the_small_cell": 120, "r2SCAN_relaxations_in_the_main_cell": 3, "HSE06_relaxations": 1}, "host_crystal": {"lattice": "relaxed in r²SCAN", "primitive_cell_Å": ["3.2351 0.0000 0.0000", "-1.6176 2.8017 0.0000", "0.0000 0.0000 5.2112"], "atoms_Å": ["Zn 0.0000 1.8678 5.2096", "Zn 1.6176 0.9339 2.6040", "O 0.0000 1.8678 1.9767", "O 1.6176 0.9339 4.5823"], "static_permittivity_in_r2SCAN_xx_yy_zz": [8.8, 8.8, 9.7], "supercells": {"small": {"atoms": 72, "nearest_image_Å": 10}, "main": {"atoms": 140, "nearest_image_Å": 12.4, "matrix": [[2, 4, -1], [1, -3, -1], [-4, -3, -1]], "k_point": [0.23, -0.23, 0.25]}, "large": {"atoms": 280, "nearest_image_Å": 16}}}, "run_times": ["search of many r²SCAN relaxations, four at a time, in the small cell, 3 runs (72 atoms): 269 to 864 s each on 16 vCPUs (AMD EPYC).", "r²SCAN relaxation, in the main cell, 4 runs: 40 to 103 s each on 8 vCPUs (AMD EPYC).", "HSE06 band edges, in the primitive cell (4 atoms): 8 s on 32 vCPUs (AMD EPYC).", "r²SCAN band edges, in the primitive cell, 2 runs (4 atoms): 5 to 10 s each on 32 vCPUs (AMD EPYC).", "HSE06 relaxation, in the main cell, 2 runs: 5 to 6 s each on one H100.", "r²SCAN relaxation, in the large cell: 57 s on 32 vCPUs (AMD EPYC).", "r²SCAN relaxation, in the large cell: 5 s on one H100.", "PBE0 relaxation, in the main cell, 2 runs: 5 to 6 s each on one H100.", "PBE0 band edges, in the primitive cell (4 atoms): 7 s on 32 vCPUs (AMD EPYC)."]}